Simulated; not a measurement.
{"formula": "Ag8Te3Se", "space_group": "P1", "property": "relaxed structure and formation energy", "method": {"name": "r²SCAN", "program": "dft", "known_error": "On compounds other than oxides and halides in our tests, it missed measured formation enthalpies by 0.06 eV per atom and volumes by 1.6% on average. Its competing phases and elements may have used any of our builds. Put on one zero, their energies agreed within 0.13 meV per atom in nine of ten, but about one magnetic run in fifty ended in another state."}, "notes": ["A learned potential took the relaxation's first steps, and DFT finished it. No distortion of lower symmetry was looked for, except any that an order of spins or orbitals brings, so the crystal may be unstable against one.", "The values with spin–orbit coupling rest on a further run, with no atom moved. All the others leave it out.", "The hull is built from a list of measured and predicted phases of these elements, in the same method. Most of those were relaxed by a learned potential and then loosely by DFT, which in a few left the potential's cell as it was.", "In our tests the cohesive energies of 22 transition metals missed by 0.4 eV per atom on average, and a compound carries its elements' errors in proportion.", "A label such as Ag1 counts that element's sites, in the structure's order.", "The formation energy is relative to fcc Ag, trigonal Te and trigonal Se.", "Our list of phases has no other structure of this formula, so none was compared.", "r²SCAN puts Cu's and Ag's filled d levels too high, so such a compound's gap is typically 0.6 to 1.1 eV too narrow, and can close."], "caution": "Some of these results are doubtful; see the notes after them.", "structure": {"cell": {"a": 4.668, "b": 7.346, "c": 8.222, "alpha": 84.68, "beta": 90.33, "gamma": 89.51}, "sites": [["Ag", "1a", 0, 0, 0], ["Ag", "1a", 0.014, 0.858, 0.3574], ["Ag", "1a", 0.2311, 0.6224, 0.8378], ["Ag", "1a", 0.3765, 0.5301, 0.3892], ["Ag", "1a", 0.5019, 0.8131, 0.1214], ["Ag", "1a", 0.5261, 0.9679, 0.7669], ["Ag", "1a", 0.7358, 0.2112, 0.2917], ["Ag", "1a", 0.9015, 0.2934, 0.7383], ["Te", "1a", 0.2197, 0.1632, 0.4891], ["Te", "1a", 0.4819, 0.2323, 0.9867], ["Te", "1a", 0.7181, 0.6602, 0.6319], ["Se", "1a", 0.9982, 0.6198, 0.1363]], "relaxed_in": "r²SCAN", "before_relaxation": {"source": "a calculated one from the Alexandria database", "space_group": "P1", "cell": {"a": 4.685, "b": 7.387, "c": 8.306, "alpha": 84.03, "beta": 89.95, "gamma": 89.49}, "sites": [["Ag", "1a", 0, 0, 0], ["Ag", "1a", 0.0006, 0.8553, 0.3551], ["Ag", "1a", 0.2296, 0.6127, 0.8393], ["Ag", "1a", 0.3762, 0.528, 0.3966], ["Ag", "1a", 0.5004, 0.8033, 0.1177], ["Ag", "1a", 0.5204, 0.965, 0.7639], ["Ag", "1a", 0.7478, 0.222, 0.2829], ["Ag", "1a", 0.9105, 0.2879, 0.7281], ["Te", "1a", 0.2313, 0.1564, 0.4811], ["Te", "1a", 0.4851, 0.2311, 0.9796], ["Te", "1a", 0.7227, 0.658, 0.6334], ["Se", "1a", 0.9972, 0.6104, 0.1397]]}}, "values": {"formation_energy_eV_per_atom": -0.085, "energy_above_hull_meV_per_atom": 25, "cohesive_energy_eV_per_atom": 2.78, "band_gap_eV": 0.34, "gap_is_direct": false, "least_direct_gap_eV": 0.44, "density_g_per_cm3": 7.84, "volume_Å3_per_atom": 23.39, "magnetic_order": "none", "formation_energy_with_spin_orbit_eV_per_atom": -0.08, "band_gap_with_spin_orbit_eV": 0.3, "least_direct_gap_with_spin_orbit_eV": 0.39, "dimensions_of_bonding": 3, "is_polar": true, "nearest_neighbours_Å": {"Ag–Se": 2.64, "Ag–Te": 2.75}, "neighbours": {"Ag1": "2 Te at 2.83 and 2.94 Å, 8 Ag at 2.83 to 3.36 Å and 1 Se at 2.91 Å", "Ag2": "1 Se at 2.64 Å, 2 Te at 2.76 and 2.93 Å and 5 Ag at 2.90 to 3.11 Å", "Ag3": "1 Se at 2.69 Å, 3 Te (1 at 2.84, 1 at 2.92 and 1 at 3.22 Å) and 4 Ag at 2.91 to 3.36 Å", "Ag4": "1 Se at 2.75 Å, 2 Te at 2.79 and 2.85 Å and 3 Ag (1 at 2.92, 1 at 2.95 and 1 at 3.04 Å)", "Ag5": "2 Se at 2.70 and 2.76 Å, 8 Ag (7 at 2.83 to 3.11 and 1 at 3.54 Å) and 1 Te at 3.17 Å", "Ag6": "3 Te (1 at 2.75, 1 at 2.78 and 1 at 2.94 Å) and 5 Ag at 2.91 to 3.14 Å", "Ag7": "3 Te (1 at 2.76, 1 at 2.77 and 1 at 2.92 Å), 4 Ag at 2.90 to 3.54 Å and 1 Se at 3.39 Å", "Ag8": "4 Te (3 at 2.77 to 2.88 and 1 at 3.39 Å) and 3 Ag (1 at 2.93, 1 at 2.97 and 1 at 3.05 Å) [AgTe₄, with angles of 89 to 149°; 1 more Te at 3.95 Å]", "Te1 and Te3": "6 Ag at 2.75 to 2.94 Å", "Te2": "8 Ag at 2.76 to 3.39 Å", "Se": "7 Ag (6 at 2.64 to 2.91 and 1 at 3.39 Å)"}, "lowest_mixture_of_other_formulas": [{"formula": "Ag2Te", "space_group": "P2_1/c", "share_of_atoms": 0.75, "formation_energy_eV_per_atom": -0.103, "structure_is_from": "our own calculations"}, {"formula": "Ag2Se", "space_group": "P2_12_12_1", "share_of_atoms": 0.25, "formation_energy_eV_per_atom": -0.132, "structure_is_from": "the Materials Project"}], "energy_above_that_mixture_meV_per_atom": 25}, "notes_on_the_results": {"notes": ["With a gap as narrow as this crystal's, r²SCAN can put the wrong valley lowest, as it does in Ge.", "Through its 1 to 4 Te and 0 to 2 Se, each Ag shares edges with 0 to 4 Ag, and corners with 14 to 21 Ag (Ag–Te/Se–Ag 61 to 160°).", "The relaxed crystal is itself among the listed phases, one from Alexandria.", "No moments survive from a start with parallel spins.", "The band gap is indirect, from a point near k = (−0.04, 0.12, 0.36) to Γ. At their nearest, the two edges' k-points lie 0.29 Å⁻¹ apart. The least direct gap lies at a point near k = (0, 0.07, 0). Here k is in the reciprocal axes of the conventional cell.", "Spin–orbit coupling changes the gap by at most a third, and on average narrows the direct gaps by under a third of the least one, so the bands are taken not to be inverted by it."]}, "run_times": {"relaxation_and_ground_state": ["The learned potential PET-MAD, first guess at the structure, which DFT may not use (12 atoms): 20 s on 4 vCPUs (AMD EPYC).", "r²SCAN single point, 3 runs (12 atoms): from 21 s (48 k-points, light settings) to 39 s (36 k-points, spin-polarised) on 4 vCPUs (AMD EPYC), summing to 88 s.", "r²SCAN single point, 3 runs (12 atoms): from 11 s (48 k-points, spin-polarised, light settings) to 26 s (160 k-points) on 16 vCPUs (AMD EPYC), summing to 61 s.", "r²SCAN relaxation (12 atoms, 64 k-points, 7 steps): 48 s on 16 vCPUs (AMD EPYC).", "r²SCAN single point with band energies, 3 runs (12 atoms, 90 k-points): from 17 s (bands at 36 k-points) to 36 s (bands at 250 k-points) on 16 vCPUs (AMD EPYC), summing to 71 s.", "r²SCAN+SOC single point with band energies, 2 runs (12 atoms, 48 k-points): 36 s (with a search for the band edges over many further k-points) and 50 s (bands at 16 k-points) on 16 vCPUs (AMD EPYC).", "Together these used 78 vCPU-minutes."]}}